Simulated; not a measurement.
{"formula": "Y3ScPd4", "space_group": "Pmmm", "property": "optical response and colour of a metal", "method": {"name": "r²SCAN", "program": "dft", "known_error": "In our tests on 21 metals, its reflectance near 633 nm missed the measured one by 4 percentage points in the median, but by 19 to 28 in copper, TiN and AuAl₂, and in an earlier test by 38 in VN."}, "notes": ["The spectrum is that of independent particles, without local fields or spin–orbit coupling. The free electrons' damping isn't calculated, but taken as 0.1 eV. The transitions between bands are smeared by 0.1 eV, and their lifetimes, which would smooth peaks and dips, are left out.", "A reflectance is a flat surface's at normal incidence, and the colour is that of its mirror reflection in daylight. They and ε are means over polarisations. The film is free-standing and has that mean ε, and the sunlight is AM1.5G. The sphere is far smaller than the wavelength, and a value for a range is a mean over photon energy.", "The lowest plasmon is taken as the first energy at which ε₁ rises through zero with an ε₂ under 2, or under 5 if that zero is sharp. The strongest peak of energy loss can lie far higher. Over 8 eV ε₁ often grazes zero, so the plasmon can be many eV wide, and another zero could have counted. Its energy hasn't been tested against measurement."], "structure": {"cell": {"a": 3.448, "b": 4.872, "c": 9.784}, "sites": [["Y", "1a", 0, 0, 0], ["Y", "2r", 0, 0.5, 0.2555], ["Sc", "1c", 0, 0, 0.5], ["Pd", "1f", 0.5, 0.5, 0], ["Pd", "1h", 0.5, 0.5, 0.5], ["Pd", "2s", 0.5, 0, 0.2688]], "relaxed_in": "r²SCAN", "starting_structure": "a calculated one from the Alexandria database"}, "values": {"unscreened_plasma_energy_of_free_electrons_eV": 5.64, "least_unscreened_plasma_energy_over_polarisations_eV": 5.14, "polarisation_of_plasmon_and_onset": "along a", "lowest_plasmon_eV": 11.12, "interband_onset_eV": null, "reflectance_percent": {"450 nm": 35, "550 nm": 46, "633 nm": 60, "650 nm": 62}, "permittivity_at_633_nm": {"ε1": -6.3, "ε2": 7.9}, "interband_ε2": {"0.5 eV": 27, "0.75 eV": 8.4, "1 eV": 7.1, "1.25 eV": 14, "1.5 eV": 14, "2 eV": 7.1, "3 eV": 4.7, "5 eV": 9.5}, "plasmonic_quality_−ε1/ε2_at_633_nm": 0.8, "colour_CIELAB": {"L*": 75, "a*": 6, "b*": 16, "C*": 17}, "sunlight_absorbed_by_an_opaque_piece_percent": 39, "daylight_through_a_10_nm_film_percent": 50, "width_of_hyperbolic_range_eV": 0.0, "absorption_of_a_small_sphere_in_water_um2_per_um3": {"400 to 700 nm": 33, "700 to 1350 nm": 7.4}, "mean_interband_ε2_from_800_to_2500_nm": 12}, "ground_state": {"method": "r²SCAN", "program": "dft", "energy_above_hull_meV_per_atom": 39, "magnetic_order": "none"}, "notes_on_the_results": {"notes": ["The free electrons' plasma energy is 5.64 eV (6.1 along a, 5.6 along b and 5.1 along c). The plasmon is given for light polarised along a, where the crystal conducts best. That polarisation's ε₁ first rises through zero at 2.78 eV, but with an ε₂ of 5.8 that is too damped to count as a plasmon. The lowest zero that is sharp, or has little loss, is the plasmon at 11.12 eV.", "Up to 8 eV, the mean ε₂ of the transitions between bands has local peaks of 15 at 1.4 eV and 11 at 4.6 eV. For light polarised along a, the ε₂ of the transitions between bands is already over 1 at 0.3 eV, the lowest energy that is looked at, so no onset is given. A clear window, in which it stays under 1 just above the plasmon, is looked for only where the plasmon lies under 5 eV.", "At 633 nm, depending on the polarisation, it reflects 61% along a, 59% along b and 61% along c, a contrast of 2 points.", "Between 0.5 and 5 eV, a small sphere of it in water absorbs with its most prominent peak at 2.84 eV, where its cross-section for each volume is 39 μm² per μm³ and ε is −0.20 + 5.2i for the polarisation that absorbs most. By 5 eV that cross-section has risen further, to 50. The sphere's plasmon needs ε₁ near −3.5 and a small ε₂.", "From 4.89 eV to 5.76 eV, ε₁ is negative for one polarisation and positive for another, and that is the widest of several such stretches. But to count as hyperbolic it has to be larger in size than ε₂ in both, and no such range is 0.05 eV wide. Within that stretch it comes nearest at 5.04 eV, where ε is 0.71 + 8.4i along a, −0.74 + 9.2i along b and −0.48 + 9.9i along c."]}, "run_times": {"this_property": ["r²SCAN single point with independent-particle optics (8 atoms, 378 k-points, 189-point k-mesh for the optics, 150 bands, k·p interpolation between the k-points): 1.8 min on 4 vCPUs (AMD EPYC)."]}}